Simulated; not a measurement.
{"formula": "Ga2S3", "space_group": "Cc", "property": "lattice thermal conductivity", "of": {"temperature_K": 600}, "method": {"name": "the phonons' Boltzmann equation with three-phonon, four-phonon and isotope scattering, and wave-like tunnelling between branches, on forces from r²SCAN", "program": "The DFT code, phono3py 4.13 and FourPhonon 1.3, with our own scripts for the force constants", "known_error": "In our test of r²SCAN near 300 K on 44 crystals that are bonded in three dimensions, it lay typically 13% above single crystals' measured values and 50% above polycrystals', and one in ten was off by a factor of 2."}, "notes": ["The conductivity is a mean over directions, for the perfect lattice as it is at 0 K, whether or not that survives to this temperature.", "The force constants were fitted to the forces in 142 randomly displaced supercells, with Born charges found by perturbation theory with r²SCAN.", "The strongest bonds set the cubic forces' share, which says little of a loosely held atom.", "The carriers' medians are weighted by the heat that each mode carries, and that of the free path needn't be the product of the other two. These medians follow whichever modes still carry the heat, so more scattering can raise them.", "Branches are counted from the lowest at each wavevector.", "The phonons' mesh has 990 wavevectors, and a listed mode's share of the heat is that of all its equivalent wavevectors together. The modes nearest Γ also stand for the longer waves that the mesh misses, so their shares, and those of the lowest frequencies, depend on the mesh. The four-phonon rates are sampled at random, so the lifetime and share of a mode that is scattered mostly that way can be far off.", "Tunnelling between branches is in the conductivity, and is left out of the shares of the heat and of the medians. Tunnelling isn't calculated again for any figure in grains, with one isotope or without four-phonon scattering.", "The grains' walls are taken to scatter every phonon.", "Wavevectors q are in the reciprocal axes of the conventional cell.", "The remaining notes are on the crystal's structure and ground state.", "The gap in r²SCAN is typically 20 to 30% too narrow, by our tests."], "values": {"conductivity_W_per_m_K": 3.6, "conductivity_by_axis_W_per_m_K": {"a": 3.6, "b": 2.9, "c": 4.8}, "principal_conductivities_W_per_m_K": [2.9, 3.1, 4.8], "isotopically_pure_conductivity_W_per_m_K": 3.6, "conductivity_in_100_nm_grains_W_per_m_K": 2.3, "lattice_thermal_diffusivity_mm2_per_s": 2.0, "isochoric_heat_capacity_MJ_per_m3_K": 1.83, "heat_carriers": {"median_free_path_nm": 51, "median_speed_km_per_s": 2.5, "median_lifetime_ps": 16, "percent_of_heat_capacity_that_carries_half_the_heat": 0.68}, "frequency_below_which_heat_is_carried_cm-1": {"50%": 44, "90%": 92}, "percent_of_heat_by_frequency_cm-1": {"0 to 20": 14, "20 to 40": 32, "40 to 60": 26, "60 to 80": 13, "80 to 100": 6, "100 to 120": 4, "over 120": 5}, "percent_of_heat_by_branch": {"1": 31, "2": 28, "3": 27, "4": 3, "5": 2, "6": 1, "7 to 30": 8}, "modes_that_carry_the_most_heat": [{"branch": 3, "at": "q = (1/5, 0, −1/9)", "equivalent_wavevectors": 2, "frequency_cm-1": 29, "speed_km_per_s": 4.6, "lifetime_ps": 48, "percent_of_heat": 2.2}, {"branch": 3, "at": "q = (1/5, 1/11, −1/9)", "equivalent_wavevectors": 4, "frequency_cm-1": 36, "speed_km_per_s": 4.4, "lifetime_ps": 31, "percent_of_heat": 2.1}, {"branch": 3, "at": "q = (0, 1/11, 1/9)", "equivalent_wavevectors": 4, "frequency_cm-1": 39, "speed_km_per_s": 5.0, "lifetime_ps": 22, "percent_of_heat": 1.9}, {"branch": 3, "at": "q = (0, 1/11, 0)", "equivalent_wavevectors": 2, "frequency_cm-1": 20, "speed_km_per_s": 4.2, "lifetime_ps": 67, "percent_of_heat": 1.9}, {"branch": 1, "at": "q = (1/5, 0, −1/9)", "equivalent_wavevectors": 2, "frequency_cm-1": 17, "speed_km_per_s": 2.6, "lifetime_ps": 110, "percent_of_heat": 1.8}, {"branch": 1, "at": "q = (1/5, 1/11, −1/9)", "equivalent_wavevectors": 4, "frequency_cm-1": 19, "speed_km_per_s": 2.5, "lifetime_ps": 76, "percent_of_heat": 1.7}, {"branch": 1, "at": "q = (0, 0, 1/9)", "equivalent_wavevectors": 2, "frequency_cm-1": 16, "speed_km_per_s": 2.7, "lifetime_ps": 100, "percent_of_heat": 1.6}, {"branch": 3, "at": "q = (1/5, 0, 0)", "equivalent_wavevectors": 2, "frequency_cm-1": 28, "speed_km_per_s": 3.9, "lifetime_ps": 44, "percent_of_heat": 1.5}], "heat_capacity_weighted_anharmonic_linewidth_percent_of_frequency": 2.6, "cubic_forces_at_classical_thermal_displacements_percent_of_harmonic": 24, "four_phonon_percent_of_heat_carrying_phonons_scattering": 18, "tunnelling_percent_of_conductivity": 5}, "structure": {"cell": {"a": 11.254, "b": 6.458, "c": 7.059, "beta": 121.07}, "sites": [["Ga", "4a", 0, 0.0664, 0], ["Ga", "4a", 0.1591, 0.4023, 0.4903], ["S", "4a", 0.0303, 0.4128, 0.1076], ["S", "4a", 0.2021, 0.0893, 0.6343], ["S", "4a", 0.3631, 0.413, 0.117]], "relaxed_in": "r²SCAN", "starting_structure": "a measured one from the Crystallography Open Database"}, "ground_state": {"method": "r²SCAN", "program": "dft", "energy_above_hull_meV_per_atom": 0, "magnetic_order": "none"}, "notes_on_the_results": {"notes": ["The direction of the lowest principal value lies along b.", "The conductivity would be 25% higher without four-phonon scattering, and unchanged in the relaxation-time approximation.", "Our own correction for the longest sound waves, which phono3py's mesh samples poorly, gives 13% of the conductivity.", "A separate calculation of its harmonic spectrum, by frozen waves, found no imaginary mode at its own wavevectors."]}, "run_times": {"this_property": ["Drawing of randomly displaced supercells: 1 s on 4 vCPUs (Intel Xeon).", "r²SCAN single point, 112 runs: from 6 s (40 atoms, 2×2×2 k-mesh) to 47 s (50 atoms, 12 k-points) on 16 vCPUs, summing to 23 min.", "r²SCAN single point, 34 runs (30 atoms): from 11 s (9 k-points) to 47 s (12 k-points) on 4 vCPUs, summing to 16 min.", "r²SCAN DFPT permittivity and Born charges with their ground state (10 atoms, 72 k-points, 192-point k-mesh for the field's response in a reduced basis): 2.0 min on 16 vCPUs (Intel Xeon).", "phono3py and FourPhonon, phonon Boltzmann transport with three-phonon scattering and randomly sampled four-phonon processes, after a fit of force constants to given forces (10 atoms, 990 three-phonon q-points): 4.5 min on 16 vCPUs (Intel Xeon).", "Together these used 9.0 vCPU-hours."]}}